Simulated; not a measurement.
{"formula": "CsF3", "space_group": "R-3m", "property": "Bader charges", "method": {"name": "r²SCAN, with Bader's analysis of the density", "program": "our DFT code", "known_error": "In our tests on over 100 crystals, our DFT code's and VASP's mean charges of an element differed by 0.01 e in the median, and by about 0.3 e at most, in perchlorates, where our DFT code's match a calculation with all the electrons."}, "notes": ["Sites are numbered by element in the order of the structure's list, and are given only where an element's atoms differ by 0.05 e or more.", "A Bader charge is not an oxidation state: in a salt it's usually smaller, and in an alloy it also counts how the atoms share the space.", "Our own script averages the atoms' charges, and gives any maximum of the density on a bond between two like atoms of a non-metal or metalloid to those atoms.", "The remaining notes are on the crystal's structure and ground state.", "DFT overbinds the F₃⁻ ion. In our test of the free ion, F⁻ and F₂ bind by 1.03 eV in CCSD(T), but by 1.76 in r²SCAN and 1.24 in HSE06. So a crystal that holds it can seem more stable than it is, by about that difference for each ion. In our tests on three salts of Br₃⁻ and I₃⁻, which are measured from the solid halogens, r²SCAN and HSE06 differed by under 0.1 eV, against 0.6 to 0.7 for those of F₃⁻.", "The gap of a halide in r²SCAN is typically 25 to 35% too narrow, by our tests."], "structure": {"cell": {"a": 5.35, "c": 9.327}, "sites": [["Cs", "3a", 0, 0, 0], ["F", "3b", 0, 0, 0.5], ["F", "6c", 0, 0, 0.3158]], "relaxed_in": "r²SCAN", "starting_structure": "a calculated one from the Alexandria database"}, "values": {"mean_charges_e": {"Cs": 0.96, "F": -0.32}, "charges_of_unlike_sites_e": {"F1": -0.11, "F2": -0.43}, "mean_basin_volumes_Å3": {"Cs": 33.7, "F": 14.4}}, "ground_state": {"method": "r²SCAN", "program": "our DFT code", "energy_above_hull_meV_per_atom": 0, "magnetic_order": "none"}, "run_times": {"this_property": ["Our DFT code, r²SCAN single point with Bader charges (4 atoms, 484 k-points): 6 s on 4 vCPUs (Intel Xeon)."]}}